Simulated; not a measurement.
{"subject": "Diffusion of Cu along the Σ9 (114)[1-10] symmetric tilt boundary of Rh (fcc)", "series": ["Solutes and the host's own atoms diffusing along the Σ9 (114)[1-10] symmetric tilt boundary of Rh (fcc), in which the moving element changes", "Diffusion of Cu along grain boundaries of Rh (fcc), in which the boundary changes", "Diffusion of Cu along the Σ9 (114)[1-10] symmetric tilt boundary of metals, in which the host changes"], "method": "Plane-wave PAW r²SCAN, at a cutoff of 450 eV, with no spin–orbit coupling, zero-point energy, tunnelling or entropy. The periodic cell has 216 sites and one defect, 10.7 Å from its images. Its size is fixed, as are the atoms at its second boundary, 12.3 Å away. The perfect crystal's cell has 108 sites, and meshes that are about as dense. A learned potential proposed the defect's forms and the hops between them, some of several atoms at once, within about 4.5 Å of the boundary. An optimiser of ours then relaxed on r²SCAN's forces the forms that might be lowest, and the forms and saddles of the lowest routes, aiming at 0.03 eV/Å, on 4 k-points and with a Gaussian smearing of 0.25 eV. Those runs had no spin. It passed by those of the host's hops that the potential, corrected by the case's DFT results, put about 0.3 eV or more under their route's top. Hops in which atoms pass from site to site in a ring round the cell were left out. Each relaxed hop was traced from end to end, in steps that move no atom by more than about 1 Å, so a short one may have no points but its ends and its top. No frequencies were calculated. Each energy is a single point on 20 k-points, with a search for lower electronic states, extrapolated from a smearing of 0.15 eV. There the program solves a few k-points and interpolates to the rest, and the search's trials take a coarser mesh. The other methods are such single points on r²SCAN's deciding structures, on 20 k-points, scaled to their own volume of Rh: PBEsol (360 eV, lengths × 0.9943) and RPBE (360 eV, lengths × 1.0142). Lengths, charges and moments are r²SCAN's. A route is a chain of hops that carries Cu on without end, at least partly along the named direction, and its migration barrier is its highest point over that defect's lowest form. A guest and its vacancy or extra atom travel together, within about half the cell's width, so routes on which they part are left out. Each activation energy counts from the lowest state in its own cell, so where the boundary binds the mover it can have a higher one than the crystal and still carry more. An activation energy adds the cost of forming that defect from the lowest state of Cu in the same cell, with the host's atoms taken from or given to the perfect crystal.", "known_errors": "In random cases without a gap, a second search, twice as hard and on another potential, changed the easiest direction's value by 0.03 eV on average (2% of the mean value), and by over 0.1 eV in 4 of 32, and the other direction's by 0.02 eV on average (1% of the mean value), and by over 0.1 eV in 3 of 32. In tests, mostly of metals' grain boundaries, a new search in a cell of about twice the area changed the easiest direction's value by 0.15 eV on average (8% of the mean value), and by over 0.1 eV in 7 of 12, and the other direction's by 0.13 eV on average (6% of the mean value), and by over 0.1 eV in 3 of 11. One ordered boundary or interface at 0 K isn't a real one, which is more disordered and has many routes.", "lab_check": "This sort missed its lab check, of activation energies in metals. Differences between guests in one metal were off by 0.41 eV, or 148% of their measured size. Differences between metals' self-diffusion were off by 0.50 eV, or 54% of their measured size. Most guests' measurements are of the triple product, which includes segregation, and were compared with the route's top over the guest in the perfect crystal. The median of three of our higher-energy boundaries stood for a polycrystal. Each was taken in its easiest direction, though a real polycrystal needs the harder ones too.", "clean_boundary": {"method": "r²SCAN", "crystal": "fcc", "sigma": 9, "disorientation_deg": 38.94, "energy_J_m2": 1.258, "excess_volume_A": 0.16, "work_of_separation_J_m2": 4.35, "roomiest_hole_radius_A": 2.01, "roomiest_hole_radius_in_the_bulk_A": 1.9, "repeat_in_coincidence_cells": 1, "found_by": "A search of 1,774 trials on interatomic potentials, ranked by the learned PET-MAD, varied the grains' slide, the boundary's number of atoms and its repeat, at the crystal's composition. r²SCAN relaxed the lowest candidates, and this is the lowest of those that ended soundly, or the simplest that ties with it. Another form lies within 3% of its energy."}, "in_the_perfect_crystal": [{"defect": "Cu on a site", "searched": {"PET-MAD": {"starts": 5, "forms": 1}, "r²SCAN": {"forms": 1}}, "forms": [{"form": "A", "Cu": {"neighbours_A": {"Rh": [2.68, 2.68, 2.68, 2.68, 2.68, 2.68, 2.68, 2.68, 2.68, 2.68, 2.68, 2.68]}, "next_atom_beyond_those_A": 3.79, "Voronoi_volume_A3": 13.6, "from_the_nearest_Rh_site_A": 0.0, "Bader_charge_e": 0.24}, "over_the_lowest_form_eV": {"r²SCAN": 0.0}}], "lowest_form_over_the_lowest_state_of_Cu_here_eV": {"r²SCAN": 0.0, "PBEsol": 0.0, "RPBE": 0.0}}, {"defect": "Cu in place of Rh, with one Rh vacancy", "searched": {"PET-MAD": {"starts": 20, "forms": 4, "paths": 6}, "r²SCAN": {"forms": 4, "paths": 2}}, "forms": [{"form": "A", "Cu": {"neighbours_A": {"Rh": [2.67, 2.67, 2.68, 2.68, 2.68, 2.68, 2.68, 2.68, 2.69, 2.69, 2.7, 2.7]}, "next_atom_beyond_those_A": 3.79, "Voronoi_volume_A3": 13.6, "from_the_nearest_Rh_site_A": 0.01, "Bader_charge_e": 0.23}, "emptiest_Rh_site_before_it_was_emptied": {"neighbours_A": {"Rh": [2.69, 2.69, 2.69, 2.69, 2.69, 2.69, 2.69, 2.69, 2.69, 2.69, 2.69, 2.69]}, "next_atom_beyond_those_A": 3.8, "Voronoi_volume_A3": 13.7}, "nearest_atom_to_that_site_now_A": 2.64, "Cu_to_that_A": 4.65, "over_the_lowest_form_eV": {"r²SCAN": 0.0}}, {"form": "B", "Cu": {"neighbours_A": {"Rh": [2.67, 2.67, 2.68, 2.68, 2.68, 2.68, 2.68, 2.68, 2.68, 2.68, 2.7, 2.72]}, "next_atom_beyond_those_A": 3.79, "Voronoi_volume_A3": 13.7, "from_the_nearest_Rh_site_A": 0.01, "Bader_charge_e": 0.25}, "emptiest_Rh_site_before_it_was_emptied": {"neighbours_A": {"Rh": [2.69, 2.69, 2.69, 2.69, 2.69, 2.69, 2.69, 2.69, 2.69, 2.69, 2.69, 2.69]}, "next_atom_beyond_those_A": 3.8, "Voronoi_volume_A3": 13.7}, "nearest_atom_to_that_site_now_A": 2.64, "Cu_to_that_A": 5.37, "over_the_lowest_form_eV": {"r²SCAN": 0.02}}, {"form": "C", "Cu": {"neighbours_A": {"Rh": [2.64, 2.64, 2.64, 2.64, 2.67, 2.67, 2.7, 2.7, 2.7, 2.7, 2.73]}, "next_atom_beyond_those_A": 3.72, "Voronoi_volume_A3": 14.6, "from_the_nearest_Rh_site_A": 0.05, "Bader_charge_e": 0.23}, "emptiest_Rh_site_before_it_was_emptied": {"neighbours_A": {"Rh": [2.69, 2.69, 2.69, 2.69, 2.69, 2.69, 2.69, 2.69, 2.69, 2.69, 2.69, 2.69]}, "next_atom_beyond_those_A": 3.8, "Voronoi_volume_A3": 13.7}, "nearest_atom_to_that_site_now_A": 2.64, "Cu_to_that_A": 2.64, "over_the_lowest_form_eV": {"r²SCAN": 0.03}}, {"form": "D", "Cu": {"neighbours_A": {"Rh": [2.67, 2.67, 2.67, 2.67, 2.68, 2.68, 2.68, 2.68, 2.69, 2.69, 2.69, 2.69]}, "next_atom_beyond_those_A": 3.78, "Voronoi_volume_A3": 13.6, "from_the_nearest_Rh_site_A": 0.01, "Bader_charge_e": 0.23}, "emptiest_Rh_site_before_it_was_emptied": {"neighbours_A": {"Rh": [2.69, 2.69, 2.69, 2.69, 2.69, 2.69, 2.69, 2.69, 2.69, 2.69, 2.69, 2.69]}, "next_atom_beyond_those_A": 3.8, "Voronoi_volume_A3": 13.7}, "nearest_atom_to_that_site_now_A": 2.64, "Cu_to_that_A": 3.79, "over_the_lowest_form_eV": {"r²SCAN": 0.09}}], "lowest_form_over_the_lowest_state_of_Cu_here_eV": {"r²SCAN": 1.79, "PBEsol": 2.02, "RPBE": 1.67}, "main_hops": [{"hop": 1, "between_forms": ["C", "C"], "atoms_that_move_A": [["Cu", 2.58]], "Cu_at_the_top": {"neighbours_A": {"Rh": [2.41, 2.41, 2.41, 2.42]}, "next_atom_beyond_those_A": 2.93, "Voronoi_volume_A3": 16.9, "Bader_charge_e": 0.28}, "top_over_its_two_ends_eV": {"r²SCAN": [0.89, 0.89]}, "top_over_the_lowest_form_eV": {"r²SCAN": 0.92}}, {"hop": 2, "between_forms": ["C", "C"], "atoms_that_move_A": [["Rh", 2.62]], "Rh_at_the_top": {"neighbours_A": {"Cu": [2.42], "Rh": [2.43, 2.47, 2.5, 2.83, 2.83, 2.99, 2.99]}, "next_atom_beyond_those_A": 3.45, "Voronoi_volume_A3": 17.1, "Bader_charge_e": 0.04}, "top_over_its_two_ends_eV": {"r²SCAN": [1.63, 1.63]}, "top_over_the_lowest_form_eV": {"r²SCAN": 1.65}}], "lowest_route_in_any_direction": {"hops_in_a_repeat": 4, "repeat_A": 2.69, "highest_hop": 2, "migration_barrier_eV": {"r²SCAN": 1.65, "PBEsol": 1.76, "RPBE": 1.54}}}, {"defect": "Cu as an interstitial, or on a site beside an interstitial Rh atom", "not_calculated": "The learned potential put this defect's forms, and any routes that it found, over 1 eV above another's."}], "at_the_boundary": [{"defect": "Cu on a site", "searched": {"PET-MAD": {"starts": 26, "forms": 10}, "r²SCAN": {"forms": 8}}, "forms": [{"form": "A", "Cu": {"height_A": 1.74, "neighbours_A": {"Rh": [2.56, 2.56, 2.6, 2.6, 2.65, 2.65, 2.7, 2.7, 2.71, 2.71, 2.8, 2.91]}, "next_atom_beyond_those_A": 3.71, "Voronoi_volume_A3": 13.5, "from_the_nearest_Rh_site_A": 0.01, "Bader_charge_e": 0.21}, "over_the_lowest_form_eV": {"r²SCAN": 0.0}}, {"form": "B", "Cu": {"height_A": 0.08, "neighbours_A": {"Rh": [2.55, 2.55, 2.6, 2.6, 2.67, 2.67, 2.71, 2.71, 2.84, 2.84, 2.86, 2.86]}, "next_atom_beyond_those_A": 3.6, "Voronoi_volume_A3": 13.9, "from_the_nearest_Rh_site_A": 0.02, "Bader_charge_e": 0.22}, "over_the_lowest_form_eV": {"r²SCAN": 0.02}}, {"form": "C", "Cu": {"height_A": 3.21, "neighbours_A": {"Rh": [2.56, 2.61, 2.61, 2.61, 2.61, 2.61, 2.61, 2.62, 2.66, 2.7, 2.7]}, "next_atom_beyond_those_A": 3.61, "Voronoi_volume_A3": 13.5, "from_the_nearest_Rh_site_A": 0.01, "Bader_charge_e": 0.22}, "over_the_lowest_form_eV": {"r²SCAN": 0.07}}], "lowest_form_over_the_lowest_state_of_Cu_here_eV": {"r²SCAN": 0.0, "PBEsol": 0.0, "RPBE": 0.0}}, {"defect": "Cu in place of Rh, with one Rh vacancy", "searched": {"PET-MAD": {"starts": 242, "forms": 232, "paths": 488}, "r²SCAN": {"forms": 27, "paths": 12, "further_tops_looked_at": 9}}, "forms": [{"form": "A", "Cu": {"height_A": 1.75, "neighbours_A": {"Rh": [2.56, 2.56, 2.6, 2.6, 2.63, 2.64, 2.68, 2.7, 2.7, 2.73, 2.8, 2.91]}, "next_atom_beyond_those_A": 3.69, "Voronoi_volume_A3": 13.4, "from_the_nearest_Rh_site_A": 0.02, "Bader_charge_e": 0.21}, "emptiest_Rh_site_before_it_was_emptied": {"height_A": 0.66, "neighbours_A": {"Rh": [2.57, 2.58, 2.58, 2.6, 2.63, 2.63, 2.69, 2.69, 2.71, 2.71, 3.01]}, "next_atom_beyond_those_A": 3.61, "Voronoi_volume_A3": 13.9}, "nearest_atom_to_that_site_now_A": 2.47, "Cu_to_that_A": 4.68, "over_the_lowest_form_eV": {"r²SCAN": 0.0}}, {"form": "B", "Cu": {"height_A": 0.08, "neighbours_A": {"Rh": [2.54, 2.55, 2.59, 2.59, 2.65, 2.67, 2.72, 2.75, 2.83, 2.84, 2.84, 2.85]}, "next_atom_beyond_those_A": 3.61, "Voronoi_volume_A3": 13.8, "from_the_nearest_Rh_site_A": 0.02, "Bader_charge_e": 0.22}, "emptiest_Rh_site_before_it_was_emptied": {"height_A": 0.66, "neighbours_A": {"Rh": [2.57, 2.58, 2.58, 2.6, 2.63, 2.63, 2.69, 2.69, 2.71, 2.71, 3.01]}, "next_atom_beyond_those_A": 3.61, "Voronoi_volume_A3": 13.9}, "nearest_atom_to_that_site_now_A": 2.48, "Cu_to_that_A": 4.62, "over_the_lowest_form_eV": {"r²SCAN": 0.03}}, {"form": "C", "Cu": {"height_A": 3.14, "neighbours_A": {"Rh": [2.55, 2.57, 2.57, 2.62, 2.62, 2.66, 2.66, 2.67, 2.69, 2.69]}, "next_atom_beyond_those_A": 3.66, "Voronoi_volume_A3": 14.9, "from_the_nearest_Rh_site_A": 0.06, "Bader_charge_e": 0.22}, "emptiest_Rh_site_before_it_was_emptied": {"height_A": 0.66, "neighbours_A": {"Rh": [2.57, 2.58, 2.58, 2.6, 2.63, 2.63, 2.69, 2.69, 2.71, 2.71, 3.01]}, "next_atom_beyond_those_A": 3.61, "Voronoi_volume_A3": 13.9}, "nearest_atom_to_that_site_now_A": 2.48, "Cu_to_that_A": 2.5, "over_the_lowest_form_eV": {"r²SCAN": 0.06}}, {"form": "D", "Cu": {"height_A": 3.23, "neighbours_A": {"Rh": [2.53, 2.57, 2.57, 2.58, 2.6, 2.61, 2.61, 2.61, 2.65, 2.72]}, "next_atom_beyond_those_A": 3.58, "Voronoi_volume_A3": 14.2, "from_the_nearest_Rh_site_A": 0.04, "Bader_charge_e": 0.21}, "emptiest_Rh_site_before_it_was_emptied": {"height_A": 3.2, "neighbours_A": {"Rh": [2.57, 2.62, 2.62, 2.62, 2.63, 2.63, 2.64, 2.64, 2.69, 2.69, 2.69]}, "next_atom_beyond_those_A": 3.63, "Voronoi_volume_A3": 13.6}, "nearest_atom_to_that_site_now_A": 2.4, "Cu_to_that_A": 2.67, "over_the_lowest_form_eV": {"r²SCAN": 0.13}}, {"form": "E", "Cu": {"height_A": 3.21, "neighbours_A": {"Rh": [2.54, 2.6, 2.61, 2.61, 2.61, 2.61, 2.62, 2.62, 2.66, 2.7, 2.7]}, "next_atom_beyond_those_A": 3.6, "Voronoi_volume_A3": 13.3, "from_the_nearest_Rh_site_A": 0.02, "Bader_charge_e": 0.21}, "emptiest_Rh_site_before_it_was_emptied": {"height_A": 0.66, "neighbours_A": {"Rh": [2.57, 2.58, 2.58, 2.6, 2.63, 2.63, 2.69, 2.69, 2.71, 2.71, 3.01]}, "next_atom_beyond_those_A": 3.61, "Voronoi_volume_A3": 13.9}, "nearest_atom_to_that_site_now_A": 2.47, "Cu_to_that_A": 3.72, "over_the_lowest_form_eV": {"r²SCAN": 0.14}}, {"form": "F", "Cu": {"height_A": 0.08, "neighbours_A": {"Rh": [2.54, 2.54, 2.58, 2.59, 2.63, 2.66, 2.71, 2.71, 2.84, 2.85, 2.86]}, "next_atom_beyond_those_A": 3.51, "Voronoi_volume_A3": 14.5, "from_the_nearest_Rh_site_A": 0.02, "Bader_charge_e": 0.21}, "emptiest_Rh_site_before_it_was_emptied": {"height_A": 1.08, "neighbours_A": {"Rh": [2.57, 2.58, 2.58, 2.67, 2.67, 2.69, 2.69, 2.83, 2.83, 2.83, 2.83, 2.9]}, "next_atom_beyond_those_A": 3.63, "Voronoi_volume_A3": 14.1}, "nearest_atom_to_that_site_now_A": 2.42, "Cu_to_that_A": 2.84, "over_the_lowest_form_eV": {"r²SCAN": 0.22}}, {"form": "G", "Cu": {"height_A": 1.12, "neighbours_A": {"Rh": [2.53, 2.54, 2.54, 2.62, 2.63, 2.69, 2.69, 2.81, 2.84, 2.86, 2.91]}, "next_atom_beyond_those_A": 3.57, "Voronoi_volume_A3": 14.7, "from_the_nearest_Rh_site_A": 0.05, "Bader_charge_e": 0.23}, "emptiest_Rh_site_before_it_was_emptied": {"height_A": 0.06, "neighbours_A": {"Rh": [2.59, 2.59, 2.63, 2.63, 2.67, 2.67, 2.69, 2.69, 2.83, 2.83, 2.85, 2.85]}, "next_atom_beyond_those_A": 3.61, "Voronoi_volume_A3": 14.0}, "nearest_atom_to_that_site_now_A": 2.48, "Cu_to_that_A": 2.87, "over_the_lowest_form_eV": {"r²SCAN": 0.29}}, {"form": "H", "Cu": {"height_A": 1.13, "neighbours_A": {"Rh": [2.49, 2.54, 2.55, 2.59, 2.62, 2.7, 2.82, 2.83, 2.87, 2.89, 2.95]}, "next_atom_beyond_those_A": 3.55, "Voronoi_volume_A3": 14.9, "from_the_nearest_Rh_site_A": 0.06, "Bader_charge_e": 0.23}, "emptiest_Rh_site_before_it_was_emptied": {"height_A": 1.08, "neighbours_A": {"Rh": [2.57, 2.58, 2.58, 2.67, 2.67, 2.69, 2.69, 2.83, 2.83, 2.83, 2.83, 2.9]}, "next_atom_beyond_those_A": 3.63, "Voronoi_volume_A3": 14.1}, "nearest_atom_to_that_site_now_A": 2.42, "Cu_to_that_A": 2.67, "over_the_lowest_form_eV": {"r²SCAN": 0.34}}], "lowest_form_over_the_lowest_state_of_Cu_here_eV": {"r²SCAN": 1.26, "PBEsol": 1.45, "RPBE": 1.19}, "main_hops": [{"hop": 1, "between_forms": ["D", "D"], "atoms_that_move_A": [["Cu", 2.66]], "Cu_at_the_top": {"height_A": 2.99, "neighbours_A": {"Rh": [2.36, 2.37, 2.48, 2.59, 2.59, 2.69, 2.69]}, "next_atom_beyond_those_A": 3.11, "Voronoi_volume_A3": 15.9, "Bader_charge_e": 0.26}, "top_over_its_two_ends_eV": {"r²SCAN": [0.68, 0.68]}, "top_over_the_lowest_form_eV": {"r²SCAN": 0.81}}, {"hop": 2, "between_forms": ["G", "F"], "atoms_that_move_A": [["Cu", 2.88]], "Cu_at_the_top": {"height_A": 0.53, "neighbours_A": {"Rh": [2.38, 2.42, 2.44, 2.54, 2.57]}, "next_atom_beyond_those_A": 2.82, "Voronoi_volume_A3": 16.4, "Bader_charge_e": 0.25}, "top_over_its_two_ends_eV": {"r²SCAN": [0.62, 0.69]}, "top_over_the_lowest_form_eV": {"r²SCAN": 0.91}}, {"hop": 3, "between_forms": ["E", "D"], "atoms_that_move_A": [["Rh", 2.34]], "Rh_at_the_top": {"height_A": 2.01, "neighbours_A": {"Rh": [2.36, 2.48, 2.49]}, "next_atom_beyond_those_A": 2.87, "Voronoi_volume_A3": 17.3, "Bader_charge_e": 0.08}, "top_over_its_two_ends_eV": {"r²SCAN": [1.04, 1.05]}, "top_over_the_lowest_form_eV": {"r²SCAN": 1.18}}, {"hop": 4, "between_forms": ["one that isn't listed", "one that isn't listed"], "atoms_that_move_A": [["Rh", 2.34]], "Rh_at_the_top": {"height_A": 0.25, "neighbours_A": {"Rh": [2.43, 2.59, 2.63, 2.65], "Cu": [2.44]}, "next_atom_beyond_those_A": 3.06, "Voronoi_volume_A3": 17.5, "Bader_charge_e": 0.02}, "top_over_the_lowest_form_eV": {"r²SCAN": 1.29}}, {"hop": 5, "between_forms": ["H", "one that isn't listed"], "atoms_that_move_A": [["Rh", 2.33]], "Rh_at_the_top": {"height_A": 0.32, "neighbours_A": {"Cu": [2.39], "Rh": [2.49, 2.64, 2.66, 2.73, 2.97, 3.04]}, "next_atom_beyond_those_A": 3.11, "Voronoi_volume_A3": 17.5, "Bader_charge_e": 0.01}, "top_over_the_lowest_form_eV": {"r²SCAN": 1.3}}, {"hop": 6, "between_forms": ["H", "G"], "atoms_that_move_A": [["Rh", 2.87]], "Rh_at_the_top": {"height_A": 0.58, "neighbours_A": {"Rh": [2.42, 2.49, 2.53, 2.64, 2.75, 2.83, 2.85, 3.08], "Cu": [2.46]}, "next_atom_beyond_those_A": 3.52, "Voronoi_volume_A3": 16.4, "Bader_charge_e": 0.0}, "top_over_its_two_ends_eV": {"r²SCAN": [0.99, 1.04]}, "top_over_the_lowest_form_eV": {"r²SCAN": 1.33}}], "lowest_route_along_[1-10]": {"hops_in_a_repeat": 5, "repeat_A": {"[1-10]": 2.69, "[22-1]": 0.0}, "highest_hop": 3, "migration_barrier_eV": {"r²SCAN": 1.18, "PBEsol": 1.21, "RPBE": 1.06}}, "lowest_route_along_[22-1]": {"hops_in_a_repeat": 20, "repeat_A": {"[1-10]": 2.68, "[22-1]": 11.4}, "highest_hop": 6, "migration_barrier_eV": {"r²SCAN": 1.33, "PBEsol": 1.46, "RPBE": 1.26}}}, {"defect": "Cu as an interstitial, or on a site beside an interstitial Rh atom", "searched": {"PET-MAD": {"starts": 164, "forms": 44, "paths": 444}, "r²SCAN": {"forms": 7, "paths": 7, "further_tops_looked_at": 7}}, "forms": [{"form": "A", "Cu": {"height_A": 0.36, "neighbours_A": {"Rh": [2.24, 2.35, 2.35, 2.53, 2.54, 2.56, 2.57, 2.59]}, "next_atom_beyond_those_A": 2.93, "Voronoi_volume_A3": 12.1, "from_the_nearest_Rh_site_A": 1.19, "Bader_charge_e": 0.16}, "host_atoms_well_off_their_sites": 1, "over_the_lowest_form_eV": {"r²SCAN": 0.0}}, {"form": "B", "Cu": {"height_A": 0.85, "neighbours_A": {"Rh": [2.27, 2.32, 2.32, 2.38, 2.38, 2.53]}, "next_atom_beyond_those_A": 2.95, "Voronoi_volume_A3": 12.5, "from_the_nearest_Rh_site_A": 1.34, "Bader_charge_e": 0.16}, "host_atoms_well_off_their_sites": 1, "over_the_lowest_form_eV": {"r²SCAN": 0.05}}, {"form": "C", "Cu": {"height_A": 0.64, "neighbours_A": {"Rh": [2.33, 2.43, 2.47, 2.5, 2.53, 2.61, 2.67, 2.74, 2.78, 2.96, 3.06]}, "next_atom_beyond_those_A": 3.53, "Voronoi_volume_A3": 13.0, "from_the_nearest_Rh_site_A": 0.71, "Bader_charge_e": 0.21}, "Rh_atom_farthest_off_a_site": {"height_A": 1.78, "neighbours_A": {"Rh": [2.32, 2.33, 2.63, 2.68, 2.8, 2.82, 2.85, 2.89, 2.97], "Cu": [2.33]}, "next_atom_beyond_those_A": 3.43, "Voronoi_volume_A3": 13.8, "from_the_nearest_Rh_site_A": 1.39}, "Cu_to_that_A": 2.33, "host_atoms_well_off_their_sites": 2, "over_the_lowest_form_eV": {"r²SCAN": 0.27}}, {"form": "D", "Cu": {"height_A": 0.01, "neighbours_A": {"Rh": [2.55, 2.57, 2.61, 2.61, 2.64, 2.68, 2.71, 2.81, 2.96, 3.09, 3.1, 3.14, 3.14]}, "next_atom_beyond_those_A": 3.39, "Voronoi_volume_A3": 14.9, "from_the_nearest_Rh_site_A": 0.11, "Bader_charge_e": 0.24}, "Rh_atom_farthest_off_a_site": {"height_A": 1.02, "neighbours_A": {"Rh": [2.34, 2.35, 2.36, 2.5, 2.52, 2.68, 2.78, 2.81]}, "next_atom_beyond_those_A": 3.04, "Voronoi_volume_A3": 13.3, "from_the_nearest_Rh_site_A": 1.38}, "Cu_to_that_A": 3.09, "host_atoms_well_off_their_sites": 2, "over_the_lowest_form_eV": {"r²SCAN": 0.44}}, {"form": "E", "Cu": {"height_A": 0.3, "neighbours_A": {"Rh": [2.55, 2.58, 2.61, 2.61, 2.66, 2.66, 2.7, 2.71, 2.74, 2.81, 2.86, 3.01, 3.16]}, "next_atom_beyond_those_A": 3.7, "Voronoi_volume_A3": 13.8, "from_the_nearest_Rh_site_A": 0.37, "Bader_charge_e": 0.22}, "Rh_atom_farthest_off_a_site": {"height_A": 1.99, "neighbours_A": {"Rh": [2.28, 2.33, 2.41, 2.57, 2.73, 2.79, 2.81]}, "next_atom_beyond_those_A": 2.95, "Voronoi_volume_A3": 14.1, "from_the_nearest_Rh_site_A": 1.26}, "Cu_to_that_A": 4.9, "host_atoms_well_off_their_sites": 2, "over_the_lowest_form_eV": {"r²SCAN": 0.56}}], "lowest_form_over_the_lowest_state_of_Cu_here_eV": {"r²SCAN": 2.46, "PBEsol": 2.75, "RPBE": 2.37}, "main_hops": [{"hop": 1, "between_forms": ["A", "C"], "atoms_that_move_A": [["Cu", 1.52], ["Rh", 1.12], ["Rh", 1.05]], "Cu_at_the_top": {"height_A": 0.59, "neighbours_A": {"Rh": [2.29, 2.41, 2.45, 2.46, 2.49, 2.68, 2.72, 2.72, 2.81]}, "next_atom_beyond_those_A": 3.03, "Voronoi_volume_A3": 12.9, "Bader_charge_e": 0.21}, "top_over_its_two_ends_eV": {"r²SCAN": [0.34, 0.07]}, "top_over_the_lowest_form_eV": {"r²SCAN": 0.34}}, {"hop": 2, "between_forms": ["A", "C"], "atoms_that_move_A": [["Cu", 1.43], ["Rh", 1.07], ["Rh", 1.0], ["Rh", 0.84]], "Cu_at_the_top": {"height_A": 0.53, "neighbours_A": {"Rh": [2.28, 2.34, 2.39, 2.45, 2.47, 2.56, 2.63]}, "next_atom_beyond_those_A": 2.95, "Voronoi_volume_A3": 12.8, "Bader_charge_e": 0.2}, "top_over_its_two_ends_eV": {"r²SCAN": [0.44, 0.17]}, "top_over_the_lowest_form_eV": {"r²SCAN": 0.44}}, {"hop": 3, "between_forms": ["A", "D"], "atoms_that_move_A": [["Rh", 2.21], ["Rh", 2.02], ["Cu", 1.09], ["Rh", 1.04]], "Cu_at_the_top": {"height_A": 0.18, "neighbours_A": {"Rh": [2.53, 2.55, 2.56, 2.57, 2.59, 2.65, 2.66, 2.69, 2.72, 2.77, 2.88, 3.13]}, "next_atom_beyond_those_A": 3.61, "Voronoi_volume_A3": 13.4, "Bader_charge_e": 0.21}, "top_over_its_two_ends_eV": {"r²SCAN": [0.66, 0.22]}, "top_over_the_lowest_form_eV": {"r²SCAN": 0.66}}, {"hop": 4, "between_forms": ["E", "D"], "atoms_that_move_A": [["Rh", 1.68], ["Rh", 1.31], ["Rh", 1.13], ["Rh", 1.12]], "Rh_at_the_top": {"height_A": 0.64, "neighbours_A": {"Rh": [2.37, 2.39, 2.46, 2.51, 2.54, 2.68, 2.85, 2.93], "Cu": [2.65]}, "next_atom_beyond_those_A": 3.16, "Voronoi_volume_A3": 13.6, "Bader_charge_e": -0.01}, "top_over_its_two_ends_eV": {"r²SCAN": [0.38, 0.5]}, "top_over_the_lowest_form_eV": {"r²SCAN": 0.94}}], "lowest_route_along_[1-10]": {"hops_in_a_repeat": 2, "repeat_A": {"[1-10]": 2.69, "[22-1]": 0.0}, "highest_hop": 2, "migration_barrier_eV": {"r²SCAN": 0.44, "PBEsol": 0.51, "RPBE": 0.41}}, "lowest_route_along_[22-1]": {"hops_in_a_repeat": 14, "repeat_A": {"[1-10]": 2.69, "[22-1]": 11.4}, "highest_hop": 4, "migration_barrier_eV": {"r²SCAN": 0.94, "PBEsol": 1.12, "RPBE": 0.83}}}], "result": {"in the perfect crystal": {"carried_in_r²SCAN_by": "Cu in place of Rh, with one Rh vacancy", "activation_energy_eV": {"r²SCAN": 3.44, "PBEsol": 3.78, "RPBE": 3.21}}, "along [1-10]": {"carried_in_r²SCAN_by": "Cu in place of Rh, with one Rh vacancy", "activation_energy_eV": {"r²SCAN": 2.44, "PBEsol": 2.67, "RPBE": 2.25}}, "along [22-1]": {"carried_in_r²SCAN_by": "Cu in place of Rh, with one Rh vacancy", "activation_energy_eV": {"r²SCAN": 2.59, "PBEsol": 2.92, "RPBE": 2.45}}, "segregation_energy_eV_negative_if_bound": {"r²SCAN": -0.25, "PBEsol": -0.26, "RPBE": -0.21}, "easiest_top_over_the_lowest_state_in_the_perfect_crystal_eV": {"r²SCAN": 2.19, "PBEsol": 2.41, "RPBE": 2.04}, "easiest_direction_less_the_perfect_crystal_eV": {"r²SCAN": -1.0, "PBEsol": -1.12, "RPBE": -0.96}, "agreement": "The methods agree on the sign. In r²SCAN, PBEsol and RPBE the activation energy is lower along the boundary. They span 0.16 eV, or 14% of the largest.", "with_the_segregation_energy_counted": {"about": "That difference plus the segregation energy is the change in the activation energy of the flux of Cu, while it's dilute and in equilibrium with the perfect crystal. A strongly bound one soon fills its sites, and then gains less.", "easiest_direction_less_the_perfect_crystal_eV": {"r²SCAN": -1.25, "PBEsol": -1.37, "RPBE": -1.17}, "agreement": "The methods agree on the sign. In r²SCAN, PBEsol and RPBE that flux has a lower activation energy along the boundary. They span 0.20 eV, or 15% of the largest."}, "log10_rates": {"about": "The common logarithm of (kT/h) exp(−E/kT), per second, with that activation energy as E. The prefactor is assumed, and entropies and correlation are left out, so it may be off by a few powers of ten.", "at_100_C": {"easiest direction": {"r²SCAN": -20.1, "PBEsol": -23.2, "RPBE": -17.5, "spread": 5.7}, "perfect crystal": {"r²SCAN": -33.6, "PBEsol": -38.2, "RPBE": -30.5, "spread": 7.7}}, "at_400_C": {"easiest direction": {"r²SCAN": -5.1, "PBEsol": -6.8, "RPBE": -3.7, "spread": 3.1}, "perfect crystal": {"r²SCAN": -12.6, "PBEsol": -15.2, "RPBE": -10.9, "spread": 4.3}}}}, "structures": {"of": "Cu in place of Rh, with one Rh vacancy, at the boundary, relaxed in r²SCAN", "cell_A": [[10.7498, 0.0, 0.0], [5.3749, 11.4019, 0.0], [0.0, 0.0, 24.5042]], "boundary_at_z_A": 12.25, "symbols": "Rh Rh Rh Rh Rh Rh Rh Rh Rh Rh Rh Rh Rh Rh Rh Rh Rh Rh Rh Rh Rh Rh Rh Rh Rh Rh Rh Rh Rh Rh Rh Rh Rh Rh Rh Rh Rh Rh Rh Rh Rh Rh Rh Rh Rh Rh Rh Rh Rh Rh Rh Rh Rh Rh Rh Rh Rh Rh Rh Rh Rh Rh Rh Rh Rh Rh Rh Rh Rh Rh Rh Rh Rh Rh Rh Rh Rh Rh Rh Rh Rh Rh Rh Rh Rh Rh Rh Rh Rh Rh Rh Rh Rh Rh Rh Rh Rh Rh Rh Rh Rh Rh Rh Rh Rh Rh Rh Rh Rh Rh Rh Rh Rh Rh Rh Rh Rh Rh Rh Rh Rh Rh Rh Rh Rh Rh Rh Rh Rh Rh Rh Rh Rh Rh Rh Rh Rh Rh Rh Rh Rh Rh Rh Rh Rh Rh Rh Rh Rh Rh Rh Rh Rh Rh Rh Rh Rh Rh Rh Rh Rh Rh Rh Rh Rh Rh Rh Rh Rh Rh Rh Rh Rh Rh Rh Rh Rh Rh Rh Rh Rh Rh Rh Rh Rh Rh Rh Rh Rh Rh Rh Rh Rh Rh Rh Rh Rh Rh Rh Rh Rh Rh Rh Rh Rh Rh Rh Rh Rh Rh Rh Rh Rh Rh Cu", "lowest_form_A": [[0.67, 2.84, 0.06], [0.67, 10.68, 0.66], [0.67, 6.33, 1.08], [2.02, 1.38, 1.73], [0.67, 7.08, 22.78], [2.02, 0.63, 23.42], [2.02, 4.98, 23.85], [2.02, 8.54, 24.44], [3.36, 2.84, 0.06], [3.36, 10.68, 0.66], [3.36, 6.33, 1.08], [4.7, 1.38, 1.73], [3.36, 7.08, 22.78], [4.7, 0.63, 23.42], [4.7, 4.98, 23.85], [4.7, 8.54, 24.44], [6.05, 2.84, 0.06], [6.05, 10.68, 0.66], [6.05, 6.33, 1.08], [7.39, 1.38, 1.73], [6.05, 7.08, 22.78], [7.39, 0.63, 23.42], [7.39, 4.98, 23.85], [7.39, 8.54, 24.44], [8.73, 2.84, 0.06], [8.73, 10.68, 0.66], [8.73, 6.33, 1.08], [10.08, 1.38, 1.73], [8.73, 7.08, 22.78], [10.08, 0.63, 23.42], [10.08, 4.98, 23.85], [10.08, 8.54, 24.44], [2.02, 4.12, 2.23], [0.67, 8.62, 2.24], [0.67, 11.06, 3.2], [2.02, 6.62, 3.38], [0.67, 2.26, 3.86], [2.02, 9.16, 4.45], [0.67, 4.72, 4.66], [2.02, 0.37, 5.34], [0.67, 7.22, 5.64], [2.02, 2.84, 6.15], [0.67, 9.87, 6.64], [2.02, 5.31, 6.95], [0.68, 0.96, 7.62], [2.02, 7.92, 7.82], [0.67, 3.42, 8.42], [2.02, 10.47, 8.89], [0.68, 6.02, 9.07], [0.68, 8.46, 10.02], [2.02, 1.56, 10.03], [0.67, 10.75, 11.19], [0.67, 6.4, 11.59], [0.68, 2.88, 12.16], [2.03, 8.53, 12.33], [2.01, 0.74, 12.88], [2.02, 5.08, 13.32], [0.67, 10.04, 13.95], [0.67, 7.29, 14.48], [2.02, 2.79, 14.46], [2.01, 0.35, 15.42], [0.67, 4.79, 15.62], [2.02, 9.15, 16.07], [0.68, 2.24, 16.68], [2.02, 6.69, 16.89], [0.67, 11.04, 17.56], [2.02, 4.18, 17.86], [0.67, 8.56, 18.36], [2.02, 1.53, 18.87], [0.67, 6.08, 19.17], [2.02, 10.43, 19.84], [0.67, 3.47, 20.05], [2.01, 7.97, 20.65], [0.67, 0.92, 21.12], [2.02, 5.36, 21.3], [2.02, 2.92, 22.26], [0.67, 9.82, 22.27], [4.7, 4.12, 2.23], [3.36, 8.62, 2.24], [3.36, 11.06, 3.2], [4.7, 6.61, 3.38], [3.36, 2.26, 3.85], [4.7, 9.16, 4.45], [3.36, 4.72, 4.68], [4.7, 0.37, 5.34], [3.36, 7.22, 5.64], [4.71, 2.84, 6.14], [3.36, 9.87, 6.64], [4.7, 5.31, 6.95], [3.35, 0.96, 7.63], [4.71, 7.92, 7.83], [3.37, 3.42, 8.44], [4.71, 10.46, 8.9], [3.35, 6.02, 9.07], [3.37, 8.46, 10.04], [4.7, 1.58, 10.04], [4.74, 4.37, 10.56], [3.36, 10.76, 11.18], [3.35, 6.38, 11.57], [3.35, 2.9, 12.16], [4.73, 8.43, 12.34], [4.69, 0.74, 12.89], [4.76, 5.15, 13.27], [3.38, 10.03, 13.94], [3.36, 7.29, 14.49], [4.7, 2.81, 14.46], [4.7, 0.35, 15.42], [3.36, 4.79, 15.6], [4.7, 9.14, 16.08], [3.36, 2.24, 16.68], [4.7, 6.68, 16.9], [3.36, 11.03, 17.56], [4.71, 4.18, 17.86], [3.36, 8.56, 18.37], [4.7, 1.53, 18.86], [3.36, 6.08, 19.17], [4.7, 10.43, 19.84], [3.36, 3.47, 20.05], [4.7, 7.97, 20.66], [3.36, 0.92, 21.12], [4.7, 5.36, 21.3], [4.7, 2.92, 22.26], [3.36, 9.82, 22.27], [7.39, 4.12, 2.23], [6.05, 8.62, 2.24], [6.05, 11.06, 3.2], [7.39, 6.62, 3.38], [6.04, 2.26, 3.86], [7.39, 9.16, 4.45], [6.05, 4.72, 4.66], [7.39, 0.37, 5.34], [6.05, 7.21, 5.64], [7.39, 2.84, 6.14], [6.04, 9.86, 6.64], [7.38, 5.31, 6.94], [6.05, 0.97, 7.61], [7.38, 7.93, 7.82], [6.05, 3.43, 8.45], [7.38, 10.45, 8.9], [6.04, 6.04, 9.11], [6.05, 8.41, 10.05], [7.39, 1.57, 10.05], [7.38, 4.37, 10.56], [6.05, 10.7, 11.21], [6.04, 2.86, 12.18], [7.36, 8.44, 12.33], [7.39, 0.73, 12.89], [7.35, 5.14, 13.28], [6.05, 10.01, 13.94], [6.05, 7.27, 14.47], [7.39, 2.81, 14.47], [7.4, 0.35, 15.42], [6.05, 4.8, 15.59], [7.39, 9.14, 16.08], [6.04, 2.24, 16.67], [7.39, 6.68, 16.9], [6.05, 11.03, 17.56], [7.39, 4.18, 17.86], [6.05, 8.56, 18.37], [7.39, 1.53, 18.86], [6.05, 6.08, 19.17], [7.39, 10.43, 19.84], [6.05, 3.47, 20.05], [7.39, 7.97, 20.66], [6.05, 0.92, 21.12], [7.39, 5.36, 21.3], [7.39, 2.92, 22.26], [6.05, 9.82, 22.27], [10.08, 4.12, 2.23], [8.73, 8.62, 2.24], [8.73, 11.06, 3.2], [10.08, 6.62, 3.38], [8.74, 2.26, 3.86], [10.08, 9.16, 4.45], [8.73, 4.72, 4.67], [10.08, 0.37, 5.34], [8.73, 7.22, 5.64], [10.07, 2.84, 6.14], [8.74, 9.86, 6.64], [10.08, 5.31, 6.94], [8.74, 0.96, 7.62], [10.08, 7.92, 7.82], [8.73, 3.42, 8.42], [10.08, 10.47, 8.89], [8.73, 6.03, 9.06], [8.73, 8.46, 10.03], [10.09, 1.57, 10.04], [10.06, 4.31, 10.52], [8.73, 10.75, 11.18], [8.75, 6.4, 11.58], [8.74, 2.86, 12.19], [10.07, 8.54, 12.32], [10.09, 0.73, 12.89], [10.07, 5.07, 13.33], [8.72, 10.03, 13.94], [8.74, 7.29, 14.48], [10.08, 2.78, 14.48], [10.08, 0.34, 15.43], [8.73, 4.79, 15.6], [10.08, 9.15, 16.08], [8.73, 2.24, 16.68], [10.08, 6.69, 16.89], [8.73, 11.03, 17.56], [10.07, 4.18, 17.86], [8.73, 8.56, 18.36], [10.08, 1.53, 18.87], [8.74, 6.08, 19.17], [10.08, 10.43, 19.84], [8.73, 3.47, 20.05], [10.08, 7.97, 20.65], [8.73, 0.92, 21.12], [10.08, 5.36, 21.3], [10.08, 2.92, 22.26], [8.73, 9.82, 22.28], [2.01, 4.31, 10.51]], "top_of_the_easiest_route_A": [[0.67, 2.84, 0.06], [0.67, 10.68, 0.66], [0.67, 6.33, 1.08], [2.02, 1.38, 1.73], [0.67, 7.08, 22.78], [2.02, 0.63, 23.42], [2.02, 4.98, 23.85], [2.02, 8.54, 24.44], [3.36, 2.84, 0.06], [3.36, 10.68, 0.66], [3.36, 6.33, 1.08], [4.7, 1.38, 1.73], [3.36, 7.08, 22.78], [4.7, 0.63, 23.42], [4.7, 4.98, 23.85], [4.7, 8.54, 24.44], [6.05, 2.84, 0.06], [6.05, 10.68, 0.66], [6.05, 6.33, 1.08], [7.39, 1.38, 1.73], [6.05, 7.08, 22.78], [7.39, 0.63, 23.42], [7.39, 4.98, 23.85], [7.39, 8.54, 24.44], [8.73, 2.84, 0.06], [8.73, 10.68, 0.66], [8.73, 6.33, 1.08], [10.08, 1.38, 1.73], [8.73, 7.08, 22.78], [10.08, 0.63, 23.42], [10.08, 4.98, 23.85], [10.08, 8.54, 24.44], [2.02, 4.12, 2.21], [0.67, 8.62, 2.24], [0.67, 11.06, 3.2], [2.02, 6.62, 3.38], [0.67, 2.26, 3.85], [2.02, 9.16, 4.45], [0.68, 4.72, 4.66], [2.02, 0.35, 5.34], [0.68, 7.22, 5.66], [2.02, 2.85, 6.13], [0.69, 9.84, 6.65], [2.04, 5.32, 6.95], [0.68, 0.98, 7.59], [2.05, 7.86, 7.88], [0.68, 3.44, 8.39], [2.01, 10.52, 8.88], [0.69, 8.46, 10.02], [2.02, 1.56, 10.05], [1.99, 4.26, 10.48], [0.68, 10.73, 11.2], [0.72, 6.38, 11.51], [0.67, 2.87, 12.18], [2.04, 8.46, 12.33], [2.02, 0.73, 12.9], [2.06, 5.15, 13.28], [0.69, 10.02, 13.94], [0.67, 7.28, 14.48], [2.02, 2.81, 14.47], [2.01, 0.34, 15.42], [0.68, 4.8, 15.6], [2.02, 9.14, 16.09], [0.68, 2.24, 16.68], [2.02, 6.68, 16.9], [0.67, 11.03, 17.57], [2.02, 4.18, 17.87], [0.67, 8.56, 18.37], [2.02, 1.53, 18.87], [0.67, 6.08, 19.17], [2.02, 10.43, 19.85], [0.67, 3.47, 20.05], [2.01, 7.97, 20.66], [0.67, 0.92, 21.13], [2.02, 5.36, 21.3], [2.02, 2.92, 22.26], [0.67, 9.82, 22.28], [4.7, 4.12, 2.24], [3.36, 8.62, 2.24], [3.36, 11.06, 3.2], [4.7, 6.62, 3.38], [3.36, 2.26, 3.85], [4.7, 9.16, 4.45], [3.36, 4.72, 4.66], [4.71, 0.35, 5.34], [3.35, 7.22, 5.65], [4.7, 2.85, 6.12], [3.35, 9.85, 6.65], [4.67, 5.32, 6.95], [3.36, 0.98, 7.61], [4.68, 7.9, 7.85], [3.36, 3.47, 8.4], [4.71, 10.53, 8.88], [3.38, 6.3, 10.24], [3.36, 8.65, 10.02], [4.71, 1.54, 10.04], [4.74, 4.22, 10.49], [3.36, 10.85, 11.18], [3.35, 2.87, 12.18], [4.67, 8.47, 12.33], [4.7, 0.72, 12.89], [4.65, 5.13, 13.29], [3.36, 10.01, 13.95], [3.36, 7.28, 14.47], [4.7, 2.8, 14.47], [4.71, 0.34, 15.42], [3.36, 4.8, 15.6], [4.7, 9.14, 16.09], [3.36, 2.24, 16.68], [4.7, 6.68, 16.9], [3.36, 11.03, 17.57], [4.7, 4.18, 17.87], [3.36, 8.56, 18.37], [4.7, 1.53, 18.87], [3.36, 6.08, 19.17], [4.7, 10.43, 19.85], [3.36, 3.47, 20.05], [4.7, 7.97, 20.66], [3.36, 0.92, 21.12], [4.7, 5.36, 21.3], [4.7, 2.92, 22.26], [3.36, 9.82, 22.28], [7.39, 4.13, 2.27], [6.05, 8.62, 2.24], [6.05, 11.06, 3.2], [7.39, 6.63, 3.38], [6.04, 2.26, 3.85], [7.39, 9.16, 4.46], [6.04, 4.73, 4.65], [7.39, 0.37, 5.33], [6.04, 7.22, 5.65], [7.39, 2.85, 6.12], [6.03, 9.86, 6.65], [7.37, 5.32, 6.93], [6.04, 0.97, 7.59], [7.38, 7.92, 7.82], [6.04, 3.43, 8.38], [7.39, 10.47, 8.88], [5.99, 6.03, 9.06], [6.04, 8.48, 10.02], [7.39, 1.6, 10.01], [7.4, 4.3, 10.51], [6.04, 10.77, 11.18], [5.98, 6.39, 11.55], [6.05, 2.86, 12.2], [7.38, 8.52, 12.32], [7.38, 0.74, 12.92], [7.38, 5.08, 13.31], [6.03, 10.02, 13.94], [6.05, 7.29, 14.48], [7.4, 2.79, 14.49], [7.39, 0.34, 15.44], [6.04, 4.79, 15.6], [7.39, 9.15, 16.08], [6.04, 2.24, 16.68], [7.39, 6.69, 16.89], [6.05, 11.03, 17.57], [7.39, 4.19, 17.86], [6.05, 8.56, 18.37], [7.39, 1.53, 18.87], [6.05, 6.08, 19.17], [7.39, 10.43, 19.84], [6.05, 3.47, 20.05], [7.39, 7.97, 20.65], [6.05, 0.92, 21.12], [7.39, 5.36, 21.3], [7.39, 2.92, 22.26], [6.05, 9.82, 22.28], [10.08, 4.12, 2.26], [8.74, 8.62, 2.24], [8.73, 11.06, 3.2], [10.08, 6.63, 3.39], [8.74, 2.26, 3.84], [10.08, 9.16, 4.45], [8.73, 4.72, 4.65], [10.07, 0.36, 5.34], [8.74, 7.22, 5.64], [10.08, 2.85, 6.13], [8.74, 9.87, 6.65], [10.08, 5.32, 6.93], [8.73, 0.98, 7.59], [10.09, 7.9, 7.84], [8.74, 3.44, 8.39], [10.08, 10.46, 8.89], [8.7, 6.03, 9.04], [8.74, 8.46, 10.02], [10.08, 1.61, 10.02], [10.07, 4.33, 10.5], [8.73, 10.75, 11.18], [8.73, 6.4, 11.58], [8.74, 2.87, 12.18], [10.1, 8.51, 12.32], [10.09, 0.74, 12.92], [10.1, 5.09, 13.3], [8.73, 10.02, 13.95], [8.74, 7.28, 14.47], [10.08, 2.8, 14.49], [10.08, 0.34, 15.44], [8.74, 4.8, 15.61], [10.08, 9.15, 16.08], [8.74, 2.24, 16.69], [10.08, 6.69, 16.89], [8.74, 11.03, 17.56], [10.09, 4.19, 17.86], [8.74, 8.56, 18.36], [10.08, 1.53, 18.87], [8.74, 6.08, 19.17], [10.08, 10.43, 19.84], [8.74, 3.47, 20.05], [10.08, 7.97, 20.65], [8.73, 0.92, 21.12], [10.08, 5.36, 21.3], [10.08, 2.92, 22.26], [8.73, 9.82, 22.28], [0.71, 6.01, 9.04]]}, "run_times": ["search for forms and paths on the learned potential PET-MAD, 18 runs (107 to 217 atoms): 2 to 1,201 s each on 8 vCPUs (AMD EPYC, Intel Xeon).", "search for forms and paths on the learned potential PET-MAD, 2 runs (215 to 217 atoms): 3,083 to 5,007 s each on 16 vCPUs (AMD EPYC).", "force constants on the learned potential PET-MAD, from which DFT's optimiser starts, 27 runs (215 to 217 atoms): 70 to 315 s each on 8 vCPUs (AMD EPYC, Intel Xeon).", "r²SCAN relaxations of forms, paths and saddles in the DFT code, 30 runs (215 to 217 atoms): 16 to 374 s each on one H100.", "r²SCAN single point, with a search for lower electronic states, in the DFT code, 33 runs (107 to 217 atoms): 35 to 123 s each on one H100.", "PBEsol stresses of the perfect crystal, for its lattice, in the DFT code (1 atoms): 6 s on 16 vCPUs (AMD EPYC).", "PBEsol single point, with a search for lower electronic states, in the DFT code, 11 runs (215 to 217 atoms): 36 to 54 s each on one H100.", "RPBE stresses of the perfect crystal, for its lattice, in the DFT code (1 atoms): 5 s on 16 vCPUs (AMD EPYC).", "RPBE single point, with a search for lower electronic states, in the DFT code, 11 runs (215 to 217 atoms): 39 to 53 s each on one H100.", "r²SCAN single point, with a search for lower electronic states, in the DFT code, 2 runs (108 to 216 atoms): 39 to 89 s each on one H200.", "PBEsol single point, with a search for lower electronic states, in the DFT code (216 atoms): 39 s on one H200.", "RPBE single point, with a search for lower electronic states, in the DFT code (216 atoms): 42 s on one H200.", "r²SCAN relaxations of forms, paths and saddles in the DFT code, 6 runs (107 to 108 atoms): 240 to 725 s each on 8 vCPUs (AMD EPYC, Intel Xeon).", "PBEsol single point, with a search for lower electronic states, in the DFT code, 5 runs (107 to 108 atoms): 139 to 588 s each on 8 vCPUs (AMD EPYC, AMD EPYC 9755, Intel Xeon).", "RPBE single point, with a search for lower electronic states, in the DFT code, 5 runs (107 to 108 atoms): 259 to 729 s each on 8 vCPUs (AMD EPYC, AMD EPYC 9755, Intel Xeon)."]}